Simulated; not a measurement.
{"formula": "MgPd2Au8", "space_group": "Immm", "property": "Mössbauer parameters", "of": {"nucleus": "197Au"}, "method": {"name": "r²SCAN", "program": "dft", "known_error": "Those of linear gold(I) were 11 to 38% too small, and those of square-planar gold(III) up to 1.9 mm/s off, most of all where the measured one is near zero."}, "notes": ["Spin–orbit coupling is left out, which can move the gradients at and beside Au. In our tests it moved some heavy elements' by next to nothing, and Bi's in Bi₂Se₃ by over half.", "Where the asymmetry is near 1, the signs and Vzz's axis say little."], "structure": {"cell": {"a": 4.193, "b": 7.371, "c": 12.539}, "sites": [["Mg", "2a", 0, 0, 0], ["Pd", "4i", 0, 0, 0.3188], ["Au", "4h", 0, 0.21, 0.5], ["Au", "4j", 0.5, 0, 0.1553], ["Au", "8l", 0, 0.264, 0.1576]], "relaxed_in": "r²SCAN", "starting_structure": "a calculated one from the Alexandria database"}, "values": {"sites": {"Au1": {"isomer_shift_mm_per_s": null, "quadrupole_splitting_mm_per_s": -1.34, "Vzz_1e21_V_per_m2": -12.4, "asymmetry": 0.31, "Vzz_axis": "along c"}, "Au2": {"isomer_shift_mm_per_s": null, "quadrupole_splitting_mm_per_s": 0.64, "Vzz_1e21_V_per_m2": 5.99, "asymmetry": 0.27, "Vzz_axis": "along c"}, "Au3": {"isomer_shift_mm_per_s": null, "quadrupole_splitting_mm_per_s": -1.02, "Vzz_1e21_V_per_m2": -8.52, "asymmetry": 0.92, "Vzz_axis": "along a"}}}, "ground_state": {"method": "r²SCAN", "program": "dft", "energy_above_hull_meV_per_atom": 74, "magnetic_order": "none"}, "notes_on_the_results": {"notes": ["The parameters are for atoms at rest. Velocities are for the γ ray of 77.3 keV. The splitting has the sign of eQVzz, for the ground level's tabulated quadrupole moment Q of +547 mb (Stone, IAEA, INDC(NDS)-0833, 2021). A site's number counts its element's sites in the structure's order.", "At Au1 the isomer shift comes out as +0.83 mm/s.", "At Au2 the isomer shift comes out as +0.42 mm/s.", "At Au3 the isomer shift comes out as +0.73 mm/s.", "By Löwdin's projections in the DFT code, Au1's d orbitals hold 9.77 electrons, and dxy + dx²−y² − (dxz + dyz)/2 − dz² is +0.03, with z along the axis of Vzz; Au2's d orbitals hold 9.78 electrons, and dxy + dx²−y² − (dxz + dyz)/2 − dz² is −0.01, with z along the axis of Vzz; Au3's d orbitals hold 9.78 electrons, and dxy + dx²−y² − (dxz + dyz)/2 − dz² is +0.01, with z along the axis of Vzz. These counts move charge from anions to cations, so they compare only between sites with like neighbours, and to about 0.03 electron. A positive imbalance makes Vzz more positive, but uneven p orbitals, which aren't counted, often outweigh it.", "The isomer shift is against a source in Pt, from the density at the nucleus by a straight line that is fitted to the measured shifts of 12 sites. It misses those by nearly a fifth of their range, so the shift isn't given as a value."]}, "run_times": {"this_property": ["r²SCAN single point with electric field gradients (11 atoms, 960 k-points): 68 s on 4 vCPUs (Intel Xeon).", "r²SCAN single point with electric field gradients on a coarser k-mesh as a check (11 atoms, 480 k-points): 61 s on 4 vCPUs (Intel Xeon).", "r²SCAN single point (11 atoms, 480 k-points): 30 s on 4 vCPUs (AMD EPYC).", "Together these used 11 vCPU-minutes."]}}